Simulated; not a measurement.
{"formula": "C18H10Cl2O2", "space_group": "P-1", "property": "band gap", "method": {"name": "HSE06, without phonons or spin–orbit coupling, but for the values that name the coupling", "program": "dft", "known_error": ""}, "notes": ["Coordinates of k are in the reciprocal axes of the conventional cell."], "values": {"band_gap_eV": 2.91, "gap_type": "direct", "valence_top_at": "zone-boundary point k = (0.5, 0.5, 0.5)", "conduction_bottom_at": "zone-boundary point k = (0.5, 0.5, 0.5)", "least_direct_gap_eV": 2.91, "band_gap_with_spin_orbit_eV": 2.91}, "structure": {"cell": {"a": 6.848, "b": 8.07, "c": 13.775, "alpha": 78.2, "beta": 80.96, "gamma": 65.05}, "sites": [["C", "2i", 0.0587, 0.1891, 0.2732], ["C", "2i", 0.0357, 0.2096, 0.9876], ["C", "2i", 0.0917, 0.4671, 0.1509], ["C", "2i", 0.1227, 0.4443, 0.8752], ["C", "2i", 0.1758, 0.705, 0.0394], ["C", "2i", 0.1574, 0.2958, 0.2194], ["C", "2i", 0.1651, 0.2999, 0.6272], ["C", "2i", 0.1748, 0.1602, 0.58], ["C", "2i", 0.185, 0.2842, 0.9442], ["C", "2i", 0.2404, 0.5438, 0.108], ["C", "2i", 0.2294, 0.438, 0.5747], ["C", "2i", 0.2513, 0.0065, 0.4324], ["C", "2i", 0.2583, 0.0429, 0.3187], ["C", "2i", 0.2479, 0.1566, 0.4797], ["C", "2i", 0.3079, 0.4334, 0.476], ["C", "2i", 0.3195, 0.2925, 0.4281], ["C", "2i", 0.3735, 0.1749, 0.2625], ["C", "2i", 0.4262, 0.2817, 0.3269], ["H", "2i", 0.1063, 0.7993, 0.717], ["H", "2i", 0.1075, 0.3008, 0.705], ["H", "2i", 0.0841, 0.0861, 0.0431], ["H", "2i", 0.1226, 0.0539, 0.6196], ["H", "2i", 0.2923, 0.7624, 0.0057], ["H", "2i", 0.2381, 0.5033, 0.8415], ["H", "2i", 0.2233, 0.5471, 0.6113], ["H", "2i", 0.3501, 0.217, 0.9649], ["H", "2i", 0.4059, 0.4763, 0.128], ["H", "2i", 0.3612, 0.5385, 0.4349], ["O", "2i", 0.2374, 0.8678, 0.4808], ["O", "2i", 0.4581, 0.6367, 0.7075], ["Cl", "2i", 0.3411, 0.8293, 0.2723], ["Cl", "2i", 0.4021, 0.9232, 0.8228]], "relaxed_in": "r²SCAN+rVV10", "starting_structure": "a measured one from the Crystallography Open Database"}, "ground_state": {"method": "r²SCAN+rVV10", "program": "dft", "energy_above_hull_meV_per_atom": 294, "band_gap_eV": 2.15, "magnetic_order": "none"}, "notes_on_the_results": {"notes": ["Spin–orbit coupling doesn't change the gap in r²SCAN on this structure, and so is taken not to change HSE06's.", "The remaining notes are on the crystal's structure and ground state.", "Its volume ends 7% smaller than in the measured structure from which it began. The calculation leaves out thermal and zero-point expansion."]}, "run_times": {"this_property": ["HSE06 single point with band energies (64 atoms, 18 k-points, bands at 6 k-points): 66 s on 32 vCPUs (Intel Xeon).", "r²SCAN single point, 2 runs (64 atoms): 22 s (18 k-points) and 52 s (72 k-points) on 16 vCPUs (Intel Xeon).", "r²SCAN single point with band energies, 3 runs (64 atoms, 18 k-points): from 12 s (bands at 30 k-points) to 37 s (bands at 96 k-points) on 16 vCPUs, summing to 77 s.", "r²SCAN+SOC single point with band energies (64 atoms, 18 k-points, with a search for the band edges over many further k-points): 26 s on 16 vCPUs (AMD EPYC).", "Together these used 82 vCPU-minutes.", "Of these, the runs added for a study of the band edges with spin–orbit coupling (methods run: r²SCAN, r²SCAN+SOC) used 47 vCPU-minutes.", "A calculation may also rest on runs that weren't added for it."]}}